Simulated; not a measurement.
{"formula": "AgCuS", "space_group": "Pnma", "property": "self-trapping of a carrier as a small polaron", "of": {"carrier": "electron"}, "method": {"name": "r²SCAN supercell at one k-point, searched from several distortions in PBEsol, with the carrier's self-interaction avoided by taking its energy from an orbital of the distorted, neutral cell and its forces from a run with a twentieth of it", "program": "VASP 6.6.1, with our DFT code for the permittivities", "known_error": "In 34 cases in oxides and halides, of which only three were free holes, it agreed with measurement on whether a carrier traps itself."}, "notes": ["A starting distortion around a single atom was calculated for Ag and Cu, and for no other element.", "The remaining notes are on the crystal's structure and ground state.", "A measured crystal that otherwise matches it is reported with a distortion to a lower symmetry, which the calculated one lacks.", "r²SCAN puts Cu's and Ag's filled d levels too high, so such a compound's gap is typically 0.6 to 1.1 eV too narrow, and can close."], "structure": {"cell": {"a": 8.156, "b": 3.98, "c": 6.577}, "sites": [["Ag", "4c", 0.0127, 0.25, 0.1787], ["Cu", "4c", 0.24, 0.25, 0.8015], ["S", "4c", 0.2268, 0.25, 0.4519]], "relaxed_in": "r²SCAN", "starting_structure": "a measured one from the Crystallography Open Database"}, "values": {"trapping_energy_eV": 0.0}, "ground_state": {"method": "r²SCAN", "program": "our DFT code", "energy_above_hull_meV_per_atom": 17, "magnetic_order": "none"}, "notes_on_the_results": {"notes": ["The supercell has 48 atoms, and its images lie 10.3 Å apart. In that cell, at one mean-value k-point, away from Γ, VASP relaxed five starting distortions with PBEsol, in which none bound the electron, and then the likeliest of them with r²SCAN. In r²SCAN, at that k-point, the undistorted cell's lowest empty orbital is 38% on S, 35% on Cu and 27% on Ag, counting only what lies within spheres about the atoms, which would miss much of it if it is s-like.", "No self-trapped electron was found. From the likeliest starting structure it spread too far to count as localised in both functionals, even when the forces that it exerts on the atoms were artificially increased. So the trapping energy is given as 0. A large polaron, wider than the cell, isn't ruled out.", "The remaining notes are on the crystal's structure and ground state.", "The crystal's relaxation began in space group Pmc2_1 with 12 atoms in the primitive cell, and ended within 0.03 Å of the higher symmetry of space group Pnma."]}, "run_times": {"this_property": ["Our DFT code, r²SCAN single point, 2 runs (12 atoms): 11 s (54 k-points) and 27 s (200 k-points) on 4 vCPUs (AMD EPYC).", "Our DFT code, r²SCAN DFPT Γ-point phonons, permittivity and Born charges with their ground state (12 atoms, 200 k-points, further k-points of its own for the field's response): 2.9 min on 16 vCPUs (AMD EPYC)."]}}